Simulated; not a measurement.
{"formula": "Na14Mn2O9", "space_group": "P-3", "property": "surface energy and band edges", "of": {"face": "(0 0 0 1)", "termination": "3 Na, with 3 O at 0.66 Å beneath it as cut"}, "method": {"name": "r²SCAN+U (U = 1.7 eV on Mn) on a slab, with HSE06 for the band edges that are marked so", "program": "dft", "known_error": "Magnets with a gap are untested, and on ten faces of other crystals ionisation energies were on average 0.8 eV too low in r²SCAN and 0.4 eV off in HSE06, and up to 1.7 and 1.1 too low. No slab in those tests had a U."}, "notes": ["The slab was started in the crystal's magnetic order, and no other was tried at the face.", "The band edges are the crystal's own, and leave out the face's states in the gap.", "The moments are sizes, for each element's outermost atoms, however deep those lie. Each is within a sphere whose radius is about 0.4 of its atom's shortest bond, so a change in that bond at the face changes the value by that alone.", "The cut breaks 15.8 Na–O (2.36 Å) bonds per nm², for the two new faces together.", "With a U, the d or f electrons at a face may have several states, and no other was sought.", "The slab is bare and stoichiometric. A learned potential (PET-OMat) chose its cut and starting positions, from which r²SCAN+U relaxed it, with its middle held. A reconstruction may have been missed.", "The remaining notes are on the crystal's structure and ground state.", "In our tests on oxides of divalent Mn or Ni, the gap in r²SCAN with a U was mostly too narrow, by up to 1.8 eV.", "r²SCAN+U can choose the wrong magnetic order, or give one to a crystal that really has none."], "caution": "Some of these results are doubtful; see the notes after them.", "structure": {"cell": {"a": 6.625, "c": 9.287}, "sites": [["Na", "2c", 0, 0, 0.2522], ["Na", "6g", 0.0398, 0.36, 0.0912], ["Na", "6g", 0.0663, 0.6901, 0.4088], ["Mn", "2d", "1/3", "2/3", 0.7379], ["O", "1a", 0, 0, 0], ["O", "2d", "1/3", "2/3", 0.9615], ["O", "6g", 0.0525, 0.6953, 0.6625]], "relaxed_in": "r²SCAN+U (U = 1.7 eV on Mn)", "starting_structure": "a measured one from the Crystallography Open Database", "slab": {"atoms": 75, "thickness_A": 27.9, "surface_cell": {"a": 6.63, "b": 6.63, "gamma": 120.0}}}, "values": {"surface_energy_J_per_m2": 0.48, "ionisation_energy_eV": 2.23, "electron_affinity_eV": 1.08, "ionisation_energy_hse06_eV": 2.64, "electron_affinity_hse06_eV": 0.68, "gap_at_face_eV": 0.97, "empty_surface_states_below_conduction_bottom_eV": 0.18, "tensile_surface_stress_averaged_over_directions_N_per_m": 1.3, "outer_atoms_move_out_from_slab_middle_A": {"Na": 0.01}, "moment_within_spheres_of_topmost_atoms_μB": {"Mn": 4.01}, "their_moment_within_spheres_in_the_crystal_μB": {"Mn": 4.01}}, "ground_state": {"method": "r²SCAN+U", "program": "dft", "energy_above_hull_meV_per_atom": 0, "magnetic_order": "ferromagnetic"}, "notes_on_the_results": {"notes": ["The lowest of the face's empty states lies only 1.26 eV under the vacuum level, and so may reach well outside the face."]}, "run_times": {"this_property": ["The learned potential PET-OMat, first guess at the structure, which DFT may not use (25 atoms): 12 s on 4 vCPUs (AMD EPYC).", "The learned potential PET-OMat, screening and relaxations of candidate slabs, 5 runs: from 8 s (at most 96 atoms) to 23 min (at most 200 atoms, 8 faces) on 16 vCPUs, summing to 32 min.", "r²SCAN+U relaxation in a fixed cell, 8 runs (spin-polarised, cell with vacuum): from 17 s (50 atoms, 9 k-points, 4 steps) to 2.6 min (150 atoms, 4 k-points, 3 steps) on 16 vCPUs (AMD EPYC), summing to 10 min.", "r²SCAN+U single point, 17 runs (spin-polarised): from 15 s (25 atoms, 100 k-points) to 3.1 min (100 atoms, 9 k-points, cell with vacuum) on 16 vCPUs (AMD EPYC), summing to 19 min.", "r²SCAN+U single point with band energies, 4 runs (spin-polarised, cell with vacuum): from 46 s (75 atoms, 25 k-points, bands at 8 k-points) to 6.5 min (150 atoms, 9 k-points, bands at 14 k-points) on 16 vCPUs (AMD EPYC), summing to 14 min.", "r²SCAN+U single point with band energies (25 atoms, 24 k-points, bands at 1 k-point, spin-polarised): 16 s on 4 vCPUs (AMD EPYC).", "HSE06 single point with band energies (25 atoms, 24 k-points, bands at 1 k-point, spin-polarised): 69 s on 16 vCPUs (AMD EPYC).", "HSE06 single point, 4 runs (spin-polarised, cell with vacuum): from 3.0 min (50 atoms, 9 k-points) to 10 min (100 atoms, 4 k-points) on 16 vCPUs (AMD EPYC), summing to 20 min.", "Together these used 26 vCPU-hours.", "These runs were for 4 cuts of its faces together."]}}